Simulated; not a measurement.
{"formula": "YAgOS", "space_group": "R-3m", "property": "refractive index and optical absorption", "method": {"name": "r²SCAN by independent particles, moved to HSE06's gap, without excitons, local fields, phonons or spin–orbit coupling", "program": "dft", "known_error": "In our tests on 54 crystals with direct gaps over 1.2 eV, it missed the refractive index measured below the gap by 3% on average, while Abbe numbers were about a quarter too high, and absorption near the edge was often only half the measured."}, "notes": ["The onsets share the error of HSE06's gap. In our tests on 80 compounds of Cu or Ag, HSE06 missed the measured gap by 0.35 eV on average, and was usually too narrow.", "The remaining notes are on the crystal's structure and ground state.", "r²SCAN puts Cu's and Ag's filled d levels too high, so such a compound's gap is typically 0.6 to 1.1 eV too narrow, and can close."], "caution": "Some of these results are doubtful; see the notes after them.", "structure": {"cell": {"a": 3.907, "c": 31.575}, "sites": [["Ag", "6c", 0, 0, 0.1931], ["Y", "6c", 0, 0, 0.3775], ["O", "6c", 0, 0, 0.3067], ["S", "6c", 0, 0, 0.1013]], "relaxed_in": "r²SCAN", "starting_structure": "a calculated one from the Alexandria database"}, "values": {"refractive_index_at_long_wavelengths": 2.38, "electronic_permittivity": 5.65, "refractive_index_at_589_nm": 2.52, "refractive_index_at_589_nm_by_polarisation": {"across c": 2.43, "along c": 2.67}, "birefringence_at_long_wavelengths": 0.163, "birefringence_at_589_nm": 0.237, "abbe_number": null, "onset_of_direct_absorption_at_1_per_μm_eV": 2.35, "onset_above_band_gap_eV": 0.26, "onset_of_direct_absorption_at_10_per_μm_eV": 3.65, "direct_absorption_at_589_nm_per_μm": 0.016, "efficiency_of_an_ideal_solar_cell_0.5_μm_thick_by_direct_absorption_percent": 13.4}, "ground_state": {"method": "r²SCAN", "program": "dft", "energy_above_hull_meV_per_atom": 69, "magnetic_order": "none"}, "notes_on_the_results": {"notes": ["Every transition is moved up by 0.68 eV, which makes the least direct gap 2.08 eV, as in HSE06. That is also its band gap.", "The transition across r²SCAN's least direct gap, at Γ, is forbidden or nearly so: its Kane energy 2|p|²/m is under 0.01 eV. The first transition at that point whose mean Kane energy is 1 eV or more lies 0.96 eV higher.", "The polarisations' onsets lie close together: their spread, from where one reaches 1 per μm to where all do, is 0.05 eV.", "Up to 9 eV, the mean ε₂, smoothed by 0.1 eV, has peaks of 9.2 at 6.4 eV and 9.5 at 6.9 eV.", "Light of 589 nm lies above the direct gap, so the index there is the real part of a complex one, which we haven't tested and which can change fast with the wavelength. The mean index rises by 0.0978 from 656 to 486 nm, for an Abbe number of 15.5, which doesn't count, since the crystal absorbs at or near those wavelengths.", "Sunlight (AM1.5G) offers 12.8 mA/cm² above the band gap of 2.08 eV, of which a film 500 nm thick on a mirror, with no reflection at its front, absorbs 8.2. With only the radiative loss of a perfect absorber with that gap, a film's efficiency would be 13.4%."]}, "run_times": {"this_property": ["HSE06 single point with band energies (8 atoms, 98 k-points, bands at 2 k-points): 18 s on 16 vCPUs (Intel Xeon).", "r²SCAN single point with independent-particle optics (8 atoms, 144 k-points, 81 bands, k·p interpolation between the k-points): 48 s on 4 vCPUs (Intel Xeon).", "r²SCAN single point with independent-particle optics (8 atoms, 144 k-points, 1 k-point for the optics, 22 empty bands): 13 s on 4 vCPUs (Intel Xeon).", "Together these used 8.9 vCPU-minutes."]}}